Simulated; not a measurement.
{"formula": "Y4Sb2AsS", "space_group": "P2/m", "property": "electric field gradients and quadrupole couplings", "method": {"name": "r²SCAN+rVV10", "program": "dft", "known_error": "In our tests on 74 crystals, 83 quadrupole couplings of various elements lay typically 10% from the measured ones, and within 25% four times in five, though small ones can be far off."}, "notes": ["The gradients are for atoms at rest. Vzz is the tensor's principal value of largest size. A coupling is the size of eQVzz/h, for the isotope's tabulated quadrupole moment Q (Stone, IAEA, INDC(NDS)-0833, 2021). A site's number counts its element's sites in the structure's order.", "Spin–orbit coupling is left out, which can move the gradients at and beside Sb. In our tests it moved some heavy elements' by next to nothing, and Bi's in Bi₂Se₃ by over half."], "caution": "Some of these results are doubtful; see the notes after them.", "values": {"sites": {"Y1": {"Vzz_1e21_V_per_m2": 3.21, "asymmetry": 0.08}, "Y2": {"Vzz_1e21_V_per_m2": -3.37, "asymmetry": 0.2}, "Sb1": {"Vzz_1e21_V_per_m2": 1.82, "asymmetry": 0.23, "isotope": "121Sb", "quadrupole_coupling_size_MHz": 23.9, "highest_NQR_line_MHz": 7.11}, "Sb2": {"Vzz_1e21_V_per_m2": 2.87, "asymmetry": 0.24, "isotope": "121Sb", "quadrupole_coupling_size_MHz": 37.6, "highest_NQR_line_MHz": 11.2}, "As": {"Vzz_1e21_V_per_m2": -1.82, "asymmetry": 0.98, "isotope": "75As", "quadrupole_coupling_size_MHz": 13.7, "highest_NQR_line_MHz": 7.88}, "S": {"Vzz_1e21_V_per_m2": -1.19, "asymmetry": 0.97, "isotope": "33S", "quadrupole_coupling_size_MHz": 2.0, "highest_NQR_line_MHz": 1.15}}}, "structure": {"cell": {"a": 7.234, "b": 4.183, "c": 7.29, "beta": 109.3}, "sites": [["Y", "2m", 0.244, 0, 0.7327], ["Y", "2n", 0.255, 0.5, 0.2669], ["Sb", "1a", 0, 0, 0], ["Sb", "1e", 0.5, 0.5, 0], ["As", "1f", 0, 0.5, 0.5], ["S", "1g", 0.5, 0, 0.5]], "relaxed_in": "r²SCAN+rVV10", "starting_structure": "a calculated one from the Alexandria database"}, "ground_state": {"method": "r²SCAN+rVV10", "program": "dft", "energy_above_hull_meV_per_atom": 36, "magnetic_order": "none"}, "notes_on_the_results": {"notes": ["By Löwdin's projections, As's p orbital along the axis of Vzz holds 1.37 electrons, and the two across it 1.36 each on average. These counts move charge from anions to cations, so they compare only between sites with like neighbours, and to about 0.03 electron. In our tests an imbalance of under 0.2 electron followed the gradient poorly.", "At Y1, Y2, Sb1, Sb2 and S, a coarser mesh of k-points may change the gradient by up to a quarter, or by 0.04 × 10²¹ V/m² where it is small.", "Where the asymmetry is near 1, Vzz's sign and axis say little."]}, "run_times": {"this_property": ["r²SCAN+rVV10 single point with electric field gradients, 2 runs (8 atoms): 26 s (960 k-points) and 28 s (1,936 k-points) on 16 vCPUs (AMD EPYC).", "r²SCAN+rVV10 single point (8 atoms, 420 k-points): 16 s on 16 vCPUs (AMD EPYC).", "Together these used 19 vCPU-minutes."]}}